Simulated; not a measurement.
{"formula": "Pd2Cu9Au", "space_group": "P4/mmm", "property": "Bader charges", "method": {"name": "r²SCAN, with Bader's analysis of the density", "program": "our DFT code", "known_error": "In our tests on over 100 crystals, our DFT code's and VASP's mean charges of an element differed by 0.01 e in the median, and by about 0.3 e at most, in perchlorates, where our DFT code's match a calculation with all the electrons."}, "notes": ["Sites are numbered by element in the order of the structure's list, and are given only where an element's atoms differ by 0.05 e or more.", "A Bader charge is not an oxidation state: in a salt it's usually smaller, and in an alloy it also counts how the atoms share the space.", "Our own script averages the atoms' charges, and gives any maximum of the density on a bond between two like atoms of a non-metal or metalloid to those atoms.", "Electrons between the atoms, as in an electride, count as an atom's unless the density has a maximum there.", "The values leave out spin–orbit coupling."], "structure": {"cell": {"a": 3.694, "c": 11.066}, "sites": [["Pd", "2g", 0, 0, 0.3352], ["Cu", "1c", 0.5, 0.5, 0], ["Cu", "2e", 0, 0.5, 0.5], ["Cu", "2h", 0.5, 0.5, 0.3358], ["Cu", "4i", 0, 0.5, 0.171], ["Au", "1a", 0, 0, 0]], "relaxed_in": "r²SCAN", "starting_structure": "a calculated one from the Alexandria database"}, "values": {"mean_charges_e": {"Pd": -0.4, "Cu": 0.15, "Au": -0.57}, "charges_of_unlike_sites_e": {"Cu1": 0.21, "Cu2": 0.13, "Cu3": 0.12, "Cu4": 0.16}, "mean_basin_volumes_Å3": {"Pd": 15.6, "Cu": 11.3, "Au": 17.9}}, "ground_state": {"method": "r²SCAN", "program": "our DFT code", "energy_above_hull_meV_per_atom": 1, "magnetic_order": "none"}, "run_times": {"this_property": ["Our DFT code, r²SCAN single point with Bader charges (12 atoms, 588 k-points): 57 s on 4 vCPUs (Intel Xeon)."]}}